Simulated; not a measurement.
{"formula": "MgTi2O4", "space_group": "P1", "property": "magnetic ground state among collinear orders", "method": {"name": "r²SCAN+U (U = 1.4 eV on Ti)", "program": "dft", "known_error": "On oxides and halides with a U in our tests, it told rightly whether a magnet has a net moment or is an antiferromagnet in 158 of 184, missed measured ordered moments by 0.3 μB on average, and gave an order to 10 of 11 that really have none. Its competing phases and elements may have used any of our builds. Put on one zero, their energies agreed within 0.13 meV per atom in nine of ten, but about one magnetic run in fifty ended in another state."}, "notes": ["The moments are spins alone, and a site's is that within a sphere whose radius is about 0.4 of its atom's shortest bond.", "A label such as Ti2 counts that element's sites, in the structure's order.", "A U can give moments to a compound with one d electron that really has none, as it does the metal SrVO₃, and VO₂, whose ions really pair.", "With a U, an order of the d orbitals can distort a crystal far more than it really does."], "caution": "Some of these results are doubtful; see the notes after them.", "structure": {"cell": {"a": 6.029, "b": 6.053, "c": 14.862, "alpha": 89.86, "beta": 89.87, "gamma": 60.17}, "sites": [["Mg", "1a", 0, 0, 0], ["Mg", "1a", 0.0014, 0.9959, 0.754], ["Mg", "1a", 0.3348, 0.3259, 0.7114], ["Mg", "1a", 0.3392, 0.3273, 0.0853], ["Mg", "1a", 0.3438, 0.3231, 0.3349], ["Mg", "1a", 0.6748, 0.656, 0.4166], ["Ti", "1a", 0.0061, 0.4982, 0.8756], ["Ti", "1a", 0.0121, 0.9879, 0.3756], ["Ti", "1a", 0.171, 0.1587, 0.5437], ["Ti", "1a", 0.1707, 0.6582, 0.5425], ["Ti", "1a", 0.334, 0.8276, 0.2112], ["Ti", "1a", 0.4959, 0.4957, 0.875], ["Ti", "1a", 0.497, 0.0035, 0.8769], ["Ti", "1a", 0.6651, 0.6681, 0.0433], ["Ti", "1a", 0.671, 0.6558, 0.668], ["Ti", "1a", 0.6733, 0.155, 0.5423], ["Ti", "1a", 0.84, 0.3315, 0.2078], ["Ti", "1a", 0.8438, 0.8254, 0.21], ["O", "1a", 0.0129, 0.9755, 0.618], ["O", "1a", 0.02, 0.4804, 0.6237], ["O", "1a", 0.1637, 0.6757, 0.2922], ["O", "1a", 0.1682, 0.6398, 0.7966], ["O", "1a", 0.1742, 0.1394, 0.2876], ["O", "1a", 0.1872, 0.1657, 0.7991], ["O", "1a", 0.3139, 0.8395, 0.4588], ["O", "1a", 0.3324, 0.3383, 0.4687], ["O", "1a", 0.3331, 0.3315, 0.9538], ["O", "1a", 0.3572, 0.8091, 0.9548], ["O", "1a", 0.4852, 0.0115, 0.6234], ["O", "1a", 0.5062, 0.5147, 0.1326], ["O", "1a", 0.5066, 0.4671, 0.6204], ["O", "1a", 0.5176, 0.9657, 0.1258], ["O", "1a", 0.6448, 0.1888, 0.7981], ["O", "1a", 0.6643, 0.6689, 0.7972], ["O", "1a", 0.6794, 0.6671, 0.2838], ["O", "1a", 0.7071, 0.156, 0.2924], ["O", "1a", 0.8136, 0.8304, 0.9545], ["O", "1a", 0.8237, 0.3659, 0.9588], ["O", "1a", 0.8378, 0.8476, 0.4646], ["O", "1a", 0.86, 0.3023, 0.4643], ["O", "1a", 0.983, 0.4973, 0.1316], ["O", "1a", 0.9944, 0.9914, 0.1347]], "relaxed_in": "r²SCAN+U (U = 1.4 eV on Ti)", "starting_structure": "a calculated one from the Alexandria database"}, "values": {"magnetic_order": "ferromagnetic", "kind_of_order_is_decided_in_this_method": false, "net_moment_μB_per_formula_unit": 2.0, "magnetisation_T": 0.3, "site_moments_μB": {"Ti2": 0.69, "Ti9": 0.72, "Ti8": 0.68, "Ti3": 0.71, "Ti10": 0.68, "Ti4": 0.72, "Ti12": 0.7, "Ti5": 0.7, "Ti11": 0.68, "Ti6": 0.67, "Ti1": 0.68, "Ti7": 0.69, "O9": 0.03, "O3": 0.03}, "list_of_orders": [{"order": "spins opposed in none of the Ti1–Ti6 pairs at 2.95 Å, none of the Ti12–Ti5 pairs at 2.96 Å, none of the Ti2–Ti5 pairs at 2.96 Å and all of the Ti6–Ti7 pairs at 2.98 Å", "energy_meV_per_magnetic_atom": -15.3}, {"order": "spins opposed in none of the Ti1–Ti6 pairs at 2.95 Å, all of the Ti12–Ti5 pairs at 2.96 Å, all of the Ti2–Ti5 pairs at 2.96 Å and none of the Ti6–Ti7 pairs at 2.98 Å", "energy_meV_per_magnetic_atom": -14.6}, {"order": "spins opposed in none of the Ti1–Ti6 pairs at 2.95 Å, all of the Ti12–Ti5 pairs at 2.96 Å and none of the Ti2–Ti5 pairs at 2.96 Å", "energy_meV_per_magnetic_atom": -14.5}, {"order": "spins opposed in all of the Ti1–Ti6 pairs at 2.95 Å, all of the Ti12–Ti5 pairs at 2.96 Å and none of the Ti2–Ti5 pairs at 2.96 Å", "energy_meV_per_magnetic_atom": -12.7}, {"order": "parallel spins", "energy_meV_per_magnetic_atom": 0}]}, "ground_state": {"method": "r²SCAN+U", "program": "dft", "energy_above_hull_meV_per_atom": 13}, "notes_on_the_results": {"notes": ["By their coarse meshes of k-points, the list's energies can be several meV off.", "The crystal's relaxation began in space group P3m1 with 42 atoms in the primitive cell, and didn't keep that symmetry.", "The crystal lies 13 meV per atom above another structure of this formula, one from the Materials Project in space group P4_1.", "The magnetic order is undecided, since the runs disagree on how the lowest states rank. One of them has a net moment of 0.3 μB per formula unit, and the values are for another.", "This is the lowest state found from 56 collinear starts. The list's distances and energies, per Ti, are from rougher runs with fewer k-points, on the structure relaxed from parallel spins. With the two compared states relaxed and with the full k-points, the best other state lies 1.0 meV per Ti higher. The list leaves out further states, from −12.6 up.", "The rougher runs and the final ones disagree by far more than their k-points explain, so they probably reached different fillings of the orbitals. So the differences from parallel spins in the list aren't couplings of the spins, and the order is in doubt.", "The electrons with a U may settle in several states, and this is the lowest that a search found in this cell. The orbitals with a U have less symmetry than the starting structure, and the atoms were free to follow. A run that starts from free atoms' orbitals, with high parallel spins, ends instead in a metal. That lies 12 meV per atom above the lowest state that a search of the orbitals finds, with both on a starting guess that a learned potential had relaxed and DFT hadn't."]}}